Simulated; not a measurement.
{"formula": "K3NdSm2Te6", "space_group": "C2/m", "property": "relaxed structure and formation energy", "method": {"name": "r²SCAN+rVV10", "program": "our DFT code"}, "notes": ["A learned potential took the relaxation's first steps, and DFT finished it. No distortion of lower symmetry was looked for, except any that an order of spins or orbitals brings, so the crystal may be unstable against one.", "The values with spin–orbit coupling rest on a further run, with no atom moved. All the others leave it out. In our tests on six compounds, our DFT code and VASP differed by 0.01 eV per atom on average in the coupling's effect on the formation energy.", "The hull is built from a list of measured and predicted phases of these elements, in the same method. Most of those were relaxed by a learned potential and then loosely by DFT, which in a few left the potential's cell as it was.", "A label such as K1 counts that element's sites, in the structure's order.", "The formation energy is relative to bcc K, double hcp Nd, rhombohedral Sm and trigonal Te.", "Our list of phases has no other structure of this formula, so none was compared.", "Nd and Sm are calculated as trivalent, with their 4f electrons held in the core, so those moments and levels are left out. Their PAW files are pslibrary's, regenerated with an added f projector that was set by agreement with VASP.", "Holding 4f in the core leaves false steps in formation energy from one lanthanide to the next. The energy above the hull mostly cancels these steps. A frozen 4f shell overstates the lanthanides' contraction. In our r²SCAN tests against measured cells, insulators' volumes were typically 2% too large with Pr or Nd and 1 to 2% too small with Dy to Tm, against 0.5% too large with Y, La or Lu. Sm's empty 4f level may really lie below the conduction band, and narrow the gap.", "The gap in r²SCAN+rVV10 is typically 20 to 30% too narrow, by our tests.", "With spin–orbit coupling a gap in r²SCAN+rVV10 is usually too narrow, so it needn't be nearer the real one than the gap without.", "Its values with spin–orbit coupling are our DFT code's without it, plus the changes that VASP finds in r²SCAN, since our DFT code can't add it with our PAW files that hold 4f electrons in the core."], "values": {"formation_energy_eV_per_atom": -1.673, "energy_above_hull_meV_per_atom": 0, "band_gap_eV": 1.5, "gap_is_direct": false, "least_direct_gap_eV": 2.06, "density_g_per_cm3": 5.06, "volume_Å3_per_atom": 36.31, "magnetic_order_without_4f_moments": "none", "formation_energy_with_spin_orbit_eV_per_atom": -1.659, "band_gap_with_spin_orbit_eV": 1.2, "least_direct_gap_with_spin_orbit_eV": 1.94, "dimensions_of_bonding": 3, "is_polar": false, "nearest_neighbours_Å": {"Sm–Te": 3.15, "Nd–Te": 3.18, "K–Te": 3.47}, "neighbours": {"K1": "6 Te (2 at 3.47 and 4 at 3.50 Å) [KTe₆ octahedron, angles 81 to 99°]", "K2": "6 Te (2 at 3.48, 2 at 3.49 and 2 at 3.50 Å) [KTe₆ octahedron, angles 81 to 99°]", "Nd": "6 Te at 3.18 Å [NdTe₆ octahedron]", "Sm": "6 Te at 3.15 Å [SmTe₆ octahedron]", "Te1": "2 Sm at 3.15 Å, 1 Nd at 3.18 Å and 3 K (1 at 3.47 and 2 at 3.49 Å)", "Te2": "2 Sm at 3.15 Å, 1 Nd at 3.18 Å and 3 K (1 at 3.48 and 2 at 3.50 Å)"}, "lowest_mixture_of_other_formulas": [{"formula": "KSmTe2", "space_group": "R-3m", "share_of_atoms": 0.667, "formation_energy_eV_per_atom": -1.673, "structure_is_from": "the Materials Project"}, {"formula": "KNdTe2", "space_group": "R-3m", "share_of_atoms": 0.333, "formation_energy_eV_per_atom": -1.675, "structure_is_from": "the Materials Project"}], "energy_above_that_mixture_meV_per_atom": 0}, "structure": {"cell": {"a": 7.877, "b": 13.644, "c": 8.524, "beta": 107.94}, "sites": [["K", "2a", 0, 0, 0], ["K", "4g", 0, 0.3343, 0], ["Nd", "2d", 0, 0.5, 0.5], ["Sm", "4h", 0, 0.1668, 0.5], ["Te", "4i", 0.2358, 0, 0.7164], ["Te", "8j", 0.2404, 0.3319, 0.7168]], "relaxed_in": "r²SCAN+rVV10", "before_relaxation": {"source": "a calculated one from the Alexandria database", "space_group": "C2/m", "cell": {"a": 7.948, "b": 13.766, "c": 8.67, "beta": 107.79}, "sites": [["K", "2a", 0, 0, 0], ["K", "4g", 0, 0.3341, 0], ["Nd", "2d", 0, 0.5, 0.5], ["Sm", "4h", 0, 0.1668, 0.5], ["Te", "4i", 0.2349, 0, 0.713], ["Te", "8j", 0.2391, 0.332, 0.7132]]}}, "notes_on_the_results": {"notes": ["Through its 6 Te, Nd shares edges with 6 Sm. Through its 6 Te, Sm shares edges with 3 Nd and 3 Sm. That count leaves out K.", "No moments survive from a start with parallel spins.", "The band gap is indirect, from Γ to the zone-boundary point k = (0, 1, 0). The least direct gap lies at a point near k = (0, 0.84, 0). Here k is in the reciprocal axes of the conventional cell.", "In VASP's r²SCAN, the gap with spin–orbit coupling is 1.24 eV, against 1.53 eV without it. Its band edges weren't searched for again with spin–orbit coupling, so its gap with that may be too wide."], "on_the_method": {"known_error": "On compounds with a large volume per atom in our tests, it missed measured formation enthalpies by 0.06 eV per atom and volumes by 1.7% on average. Its competing phases and elements may have used any of our builds. Put on one zero, their energies agreed within 0.13 meV per atom in nine of ten, but about one magnetic run in fifty ended in another state."}}, "run_times": {"relaxation_and_ground_state": ["The learned potential PET-OMat, first guess at the structure, which DFT may not use (12 atoms): 7 s on 4 vCPUs (AMD EPYC).", "Our DFT code, r²SCAN+rVV10 single point (12 atoms, 3×3×3 k-mesh, spin-polarised): 27 s on 4 vCPUs (Intel Xeon).", "Our DFT code, r²SCAN+rVV10 relaxation, 2 runs (12 atoms): 12 s (100 k-points, 2 steps) and 18 s (3×3×3 k-mesh, 6 steps) on 16 vCPUs (Intel Xeon).", "Our DFT code, r²SCAN+rVV10 single point with band energies, 3 runs (12 atoms, 3×3×3 k-mesh): from 10 s (bands at 52 k-points) to 20 s (bands at 81 k-points) on 16 vCPUs (Intel Xeon), summing to 45 s."]}}